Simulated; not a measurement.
{"formula": "CoAu2Zn8", "space_group": "Immm", "property": "plasma frequency and Fermi velocity", "method": {"name": "r²SCAN", "program": "The DFT code and BoltzTraP2 26.3.1", "known_error": "In our tests on 28 metals, its plasma frequencies missed the measured ones by 13% in the median and were mostly too high, most of all in the magnets Fe and FeSn, at 1.7 and 2.6 times the measured."}, "notes": ["BoltzTraP2 interpolated the bands from 4172 irreducible k-points. The sums over the Fermi surface are at 300 K, without spin–orbit coupling, averaged over magnetic domains. The plasma frequency is Drude's, unscreened. All electrons are taken to have one mean free path λ, which isn't calculated. Correlations that make electrons heavier are left out.", "These are the figures of the magnetic order that is given, and can change much with that order.", "The remaining notes are on the crystal's structure and ground state.", "r²SCAN puts the magnetic metals Cr, Fe and Co too low in energy beside many of their compounds, so one that has been made can seem unstable, most of all where that element is among its competing phases.", "r²SCAN can give a metal moments that are too large, or that the real one lacks, and can choose the wrong order."], "caution": "The crystal's structure or ground state is in some doubt; see the notes after the results.", "structure": {"cell": {"a": 4.223, "b": 7.022, "c": 10.84}, "sites": [["Co", "2a", 0, 0, 0], ["Au", "4i", 0, 0, 0.2893], ["Zn", "4h", 0, 0.1983, 0.5], ["Zn", "4j", 0.5, 0, 0.1376], ["Zn", "8l", 0, 0.2932, 0.1363]], "relaxed_in": "r²SCAN", "starting_structure": "a calculated one from the Alexandria database"}, "values": {"plasma_frequency_eV": 3.97, "rms_fermi_velocity_1e5_m_per_s": 5.81, "resistivity_times_mean_free_path_1e-16_ohm_m2": 20.6, "lowest_plasma_frequency_eV": 3.24, "highest_plasma_frequency_eV": 4.47, "resistivity_times_mean_free_path_along_best_axis_1e-16_ohm_m2": 18.0, "resistivity_times_mean_free_path_along_worst_axis_1e-16_ohm_m2": 28.6}, "ground_state": {"method": "r²SCAN", "program": "dft", "energy_above_hull_meV_per_atom": 33, "magnetic_order": "antiferromagnetic"}, "notes_on_the_results": {"notes": ["The plasma frequency is 4.47 eV along a, 4.11 along b and 3.24 along c, with a root mean square of 3.97. On their own k-mesh, these sums have 0.26 states per eV and atom at the Fermi level.", "The resistivity times λ is 18.0 × 10⁻¹⁶ Ω m² along a, 18.2 along b and 28.6 along c, with a harmonic mean of 20.6.", "The remaining notes are on the crystal's structure and ground state.", "In its magnetic order, a distortion strains the crystal by up to 2.3% and shifts atoms by up to 0.10 Å, which is averaged out in the structure that is given."]}, "run_times": {"this_property": ["r²SCAN single point with band energies, 17 runs (22 atoms, 288 k-points, spin-polarised): from 64 s (bands at 88 k-points) to 3.1 min (bands at 596 k-points) on 16 vCPUs (AMD EPYC), summing to 42 min.", "BoltzTraP2, band interpolation and Boltzmann transport, 4 runs (22 atoms, 14 bands): from 7 s (88 irreducible k-points) to 17 s (1,378 irreducible k-points) on 4 vCPUs (Intel Xeon), summing to 43 s.", "BoltzTraP2, band interpolation and Boltzmann transport (22 atoms, 14 bands, 4,172 irreducible k-points): 86 s on 32 vCPUs (AMD EPYC).", "Together these used 12 vCPU-hours."]}}